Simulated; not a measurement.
{"material": "amorphous SiO₂/largely crystalline HfO₂ with an oxide layer of 75% P and 25% Pa", "family": "dipole layers between amorphous silica and largely crystalline hafnia", "design": {"dopant": "P", "codopant": "Pa", "share": 25}, "added_cations_1e14_per_cm2": {"P": 5.44, "Pa": 1.81}, "method": "Learned potentials made this structure. NEP89 quenched the two films, and PET-MAD relaxed them, and then, with every mass set to 25 u, melted the middle of the stack at 5000 K, held it at 3200 K for 4.5 ps, cooled it to 1400 K in 9 ps and then to 100 K, and relaxed it. r²SCAN at 500 eV (PAW, Γ point, dipole correction) then relaxed it for up to 12 steps, towards 0.12 eV/Å. Atoms tagged 0 stayed where the potentials put them, and those tagged 2 moved as one body. The undoped stacks' and crystalline oxides' values were calculated beforehand in the DFT code, with the same PAW files. A threshold shift is the vacuum step of a blank, which is the same stack with a layer of HfO₂, less this stack's. In trials with P alone, no chain of bonds joined the silica to the hafnia in 3 of 16 cells. The shift of such a cell is that of two separate faces with the oxide between them, and not of a bonded gate stack.", "check_against_measurements": "This method missed its check: for six elements, differences between mean shifts were 0.32 V off, where 0.25 was allowed and predicting no change gives 0.44. That supports a large change's direction, and not its size. The other quantities are unchecked. No measured shift was compared for P. No measured shift was compared for Pa.", "limits": "There is no silicon channel, gate metal or fixed charge, and the layer was put at the interface by hand. The potentials have no explicit long-range electrostatics. PET-MAD's energies favour large dipoles more than r²SCAN's do, so it probably exaggerates differences between layers. The slab's free faces can set its gap. The melt's height is fixed by an assumed volume for each oxide, which the added thickness mostly repeats.", "note": "This is one small glass. Its step scatters from glass to glass by 0.6 to 1.2 V, depending on the layer, so only the mean of many is a prediction. A state's shares are as the DFT code divides it among the atoms, and another division would give other shares.", "zero_of_the_shifts": "The blank only adds HfO₂ to HfO₂, which should shift nothing, yet its vacuum step lies 0.26 ± 0.05 V from that of the stack with no layer, for an unknown cause. So the zero of these shifts is unsure by about that much, and those from the blank were mostly more negative than the measured ones.", "threshold_shift_of_all_cells_V": {"mean": -0.594, "standard_error": 0.094, "cells": 126, "mean_from_the_stack_with_no_layer": -0.326}, "r2SCAN": {"vacuum_step_hafnia_less_silica_eV": -0.467, "slab_gap_eV": 1.832, "highest_filled_state_shares": {"O": 0.95, "Si": 0.0, "Hf": 0.05, "P": 0.0, "Pa": 0.0}, "lowest_empty_state_shares": {"O": 0.07, "Si": 0.0, "Hf": 0.0, "P": 0.0, "Pa": 0.93}, "threshold_shift_V": -0.56, "largest_force_left_eV_per_angstrom": 0.107, "dopants": {"P": {"effective_coordination_number": 3.93, "oxygen_bond_angstrom": 1.537, "share_of_its_oxygens_on_Si": 0.09, "share_of_its_oxygens_on_Hf": 0.5}, "Pa": {"effective_coordination_number": 4.85, "oxygen_bond_angstrom": 2.139, "share_of_its_oxygens_on_Si": 0.18, "share_of_its_oxygens_on_Hf": 0.18}}, "Si_O_Si_bridges": 45, "oxygens_on_one_Si": 6, "O_O_bonds": 0}, "structure_from_the_learned_potentials": {"cell_angstrom": [10.5, 10.5, 30.0], "elements": "O Si O Si O O O O O O Si O Si O O O O Si O Si O O O Si O O Si O O O O Si Si Si O O Si O Si O O O O O O O Si Si Si O Si O Si Si O Si O O O O Si O Si Si O O O O O O Si O O Hf O O O O O O O Hf O O Hf O O Hf Hf Hf Hf O O O O O Hf O O O O O Hf O Hf Hf Hf O Hf O Hf Hf O O O Hf O Hf Hf O O O O Hf O O O O O O Hf O O Hf O O Hf O O Hf Hf O O O O O P P P P O O O P O O O O Pa O O O O O O O O P O O O Pa", "tags": "1000110001011011010110111001100111110001110011100010011110000100000001001121121222111222111222112121122121211221121121122122122221122211211222111111111111111111111111111111", "positions_angstrom": [[1.187, 3.036, 10.215], [8.499, 0.38, 6.382], [6.005, 5.307, 7.974], [9.253, 5.872, 6.917], [9.394, 1.874, 13.66], [6.968, 3.426, 9.81], [2.183, 1.842, 8.163], [8.112, 10.235, 7.825], [0.698, 2.908, 6.242], [6.305, 8.948, 9.177], [9.8, 2.844, 7.089], [9.4, 5.379, 10.537], [0.992, 1.789, 9.222], [5.594, 0.103, 7.355], [2.963, 3.7, 12.035], [9.096, 8.431, 13.424], [1.512, 9.627, 7.831], [6.531, 8.372, 10.656], [10.091, 1.973, 8.426], [8.857, 6.779, 9.85], [4.545, 4.286, 9.92], [7.318, 10.379, 5.37], [6.466, 0.91, 9.742], [4.479, 3.944, 11.537], [8.358, 2.314, 16.203], [7.854, 5.862, 6.084], [1.434, 7.113, 6.068], [10.316, 10.061, 12.043], [2.892, 8.247, 9.772], [1.994, 0.681, 5.802], [9.397, 4.352, 7.455], [9.174, 8.92, 11.904], [1.275, 0.117, 11.641], [1.521, 3.06, 11.789], [9.667, 7.95, 10.663], [5.06, 8.392, 11.388], [5.011, 2.874, 6.167], [5.503, 6.865, 5.867], [4.252, 7.87, 5.874], [7.289, 6.939, 10.357], [2.57, 9.661, 11.89], [1.119, 0.436, 10.067], [9.069, 6.907, 8.18], [4.816, 9.271, 5.159], [7.617, 9.28, 11.49], [5.004, 5.041, 12.594], [9.025, 7.064, 14.295], [2.5, 8.381, 8.223], [2.096, 2.129, 6.558], [8.59, 2.023, 6.359], [3.396, 8.362, 11.308], [5.71, 4.23, 5.586], [5.738, 3.947, 8.85], [9.588, 4.887, 12.078], [9.517, 6.019, 13.156], [6.604, 2.136, 10.735], [0.405, 4.031, 12.399], [1.685, 7.072, 7.687], [0.053, 6.23, 5.949], [9.991, 10.393, 6.076], [1.025, 9.971, 6.301], [5.0, 5.921, 15.669], [6.66, 10.376, 8.537], [6.28, 5.552, 6.373], [3.852, 8.416, 7.341], [5.303, 1.534, 5.285], [3.381, 3.003, 6.133], [5.571, 2.79, 7.711], [1.128, 8.597, 5.473], [1.489, 1.55, 12.405], [5.718, 0.02, 5.732], [2.946, 6.941, 5.382], [6.283, 3.614, 18.944], [7.444, 9.747, 16.985], [6.397, 9.212, 23.022], [5.3, 2.516, 11.609], [8.003, 2.448, 20.971], [6.395, 3.966, 23.023], [9.878, 3.607, 19.216], [8.148, 3.64, 24.834], [8.147, 8.891, 24.835], [4.645, 5.08, 23.316], [9.143, 10.204, 15.814], [1.45, 2.821, 20.546], [9.927, 2.47, 20.894], [9.896, 9.214, 23.018], [1.154, 1.197, 24.781], [8.146, 10.328, 23.308], [8.137, 4.72, 18.893], [2.852, 8.205, 20.32], [4.441, 3.432, 17.883], [9.899, 1.239, 22.827], [4.648, 1.197, 24.781], [2.893, 3.967, 23.024], [3.672, 1.786, 18.41], [8.427, 0.11, 18.502], [4.647, 10.327, 23.309], [2.794, 10.17, 20.264], [1.144, 3.637, 24.841], [0.268, 0.72, 17.804], [10.272, 8.944, 18.863], [6.396, 6.49, 22.832], [2.896, 7.743, 24.413], [7.82, 5.082, 21.023], [2.895, 2.49, 24.408], [6.838, 6.515, 16.64], [9.896, 2.493, 24.409], [1.085, 5.258, 17.131], [1.273, 4.815, 19.361], [1.142, 8.89, 24.835], [1.146, 5.078, 23.316], [10.136, 7.216, 20.809], [5.7, 8.426, 16.569], [2.898, 1.244, 22.821], [10.172, 0.566, 20.218], [10.447, 7.314, 17.43], [4.642, 3.638, 24.837], [6.388, 6.824, 20.739], [3.018, 1.594, 20.261], [9.899, 3.962, 23.022], [8.139, 1.2, 24.779], [3.185, 4.419, 19.036], [1.152, 6.45, 24.785], [1.145, 10.33, 23.308], [1.095, 8.396, 21.375], [2.901, 6.493, 22.829], [2.894, 9.218, 23.026], [9.896, 6.489, 22.831], [8.148, 6.449, 24.787], [9.673, 6.18, 18.974], [6.188, 3.355, 20.952], [6.394, 1.24, 22.823], [4.647, 8.887, 24.835], [6.397, 7.741, 24.413], [6.643, 6.325, 18.771], [1.543, 6.912, 19.234], [9.896, 7.746, 24.411], [4.717, 7.904, 20.952], [5.663, 10.167, 18.154], [6.394, 2.492, 24.406], [8.148, 5.079, 23.314], [4.646, 6.447, 24.791], [5.114, 5.079, 21.22], [4.705, 2.115, 21.024], [1.66, 10.402, 15.179], [8.022, 5.01, 16.963], [9.922, 10.435, 18.844], [6.932, 2.115, 15.68], [1.739, 4.43, 15.982], [4.694, 9.171, 17.531], [7.72, 1.65, 11.847], [3.908, 8.253, 18.402], [0.773, 3.265, 15.617], [8.166, 2.483, 13.076], [7.505, 6.821, 14.754], [3.039, 7.098, 12.259], [3.059, 8.263, 14.808], [8.296, 7.958, 17.197], [10.343, 1.252, 15.682], [0.76, 5.367, 21.198], [2.032, 5.327, 14.762], [6.6, 0.632, 15.651], [5.848, 2.96, 16.266], [7.001, 2.573, 14.1], [1.542, 8.488, 16.8], [8.319, 3.89, 12.483], [10.071, 7.02, 15.51], [2.409, 9.223, 15.807], [3.068, 3.802, 16.382], [3.642, 9.915, 16.58], [8.195, 7.801, 20.939], [3.918, 6.297, 14.036]]}, "structure_after_r2SCAN": {"cell_angstrom": [10.5, 10.5, 30.0], "elements": "O Si O Si O O O O O O Si O Si O O O O Si O Si O O O Si O O Si O O O O Si Si Si O O Si O Si O O O O O O O Si Si Si O Si O Si Si O Si O O O O Si O Si Si O O O O O O Si O O Hf O O O O O O O Hf O O Hf O O Hf Hf Hf Hf O O O O O Hf O O O O O Hf O Hf Hf Hf O Hf O Hf Hf O O O Hf O Hf Hf O O O O Hf O O O O O O Hf O O Hf O O Hf O O Hf Hf O O O O O P P P P O O O P O O O O Pa O O O O O O O O P O O O Pa", "tags": "1000110001011011010110111001100111110001110011100010011110000100000001001121121222111222111222112121122121211221121121122122122221122211211222111111111111111111111111111111", "positions_angstrom": [[1.207, 3.052, 10.202], [8.499, 0.38, 6.382], [6.005, 5.307, 7.974], [9.253, 5.872, 6.917], [9.437, 1.887, 13.618], [6.983, 3.447, 9.791], [2.183, 1.842, 8.163], [8.112, 10.235, 7.825], [0.698, 2.908, 6.242], [6.297, 8.953, 9.176], [9.8, 2.844, 7.089], [9.414, 5.373, 10.486], [0.996, 1.801, 9.222], [5.594, 0.103, 7.355], [2.996, 3.705, 12.031], [9.129, 8.495, 13.402], [1.512, 9.627, 7.831], [6.546, 8.383, 10.654], [10.091, 1.973, 8.426], [8.867, 6.787, 9.845], [4.536, 4.267, 9.902], [7.318, 10.379, 5.37], [6.494, 0.926, 9.724], [4.508, 3.939, 11.521], [8.362, 2.274, 16.13], [7.854, 5.862, 6.084], [1.434, 7.113, 6.068], [10.338, 10.09, 11.995], [2.905, 8.256, 9.761], [1.994, 0.681, 5.802], [9.397, 4.352, 7.455], [9.196, 8.948, 11.872], [1.304, 0.136, 11.626], [1.548, 3.076, 11.775], [9.68, 7.965, 10.638], [5.073, 8.407, 11.383], [5.011, 2.874, 6.167], [5.503, 6.865, 5.867], [4.252, 7.87, 5.874], [7.303, 6.951, 10.359], [2.6, 9.68, 11.871], [1.155, 0.45, 10.052], [9.069, 6.907, 8.18], [4.816, 9.271, 5.159], [7.637, 9.304, 11.459], [5.049, 5.071, 12.523], [9.075, 7.095, 14.224], [2.5, 8.381, 8.223], [2.096, 2.129, 6.558], [8.59, 2.023, 6.359], [3.412, 8.379, 11.292], [5.71, 4.23, 5.586], [5.738, 3.947, 8.85], [9.623, 4.913, 12.036], [9.586, 6.108, 13.039], [6.636, 2.15, 10.714], [0.429, 4.048, 12.369], [1.685, 7.072, 7.687], [0.053, 6.23, 5.949], [9.991, 10.393, 6.076], [1.025, 9.971, 6.301], [5.019, 5.94, 15.536], [6.66, 10.376, 8.537], [6.28, 5.552, 6.373], [3.852, 8.416, 7.341], [5.303, 1.534, 5.285], [3.381, 3.003, 6.133], [5.571, 2.79, 7.711], [1.128, 8.597, 5.473], [1.523, 1.566, 12.386], [5.718, 0.02, 5.732], [2.946, 6.941, 5.382], [6.273, 3.57, 18.795], [7.456, 9.736, 16.924], [6.37, 9.174, 22.84], [5.334, 2.516, 11.595], [8.01, 2.424, 20.75], [6.368, 3.927, 22.841], [9.881, 3.579, 19.065], [8.12, 3.601, 24.652], [8.12, 8.852, 24.653], [4.618, 5.041, 23.135], [9.174, 10.225, 15.76], [1.442, 2.802, 20.366], [9.927, 2.492, 20.795], [9.869, 9.175, 22.837], [1.126, 1.159, 24.6], [8.118, 10.29, 23.127], [8.134, 4.664, 18.754], [2.836, 8.15, 20.194], [4.431, 3.4, 17.764], [9.872, 1.2, 22.646], [4.62, 1.159, 24.599], [2.866, 3.928, 22.842], [3.598, 1.77, 18.242], [8.443, 0.099, 18.437], [4.62, 10.289, 23.128], [2.795, 10.109, 20.089], [1.117, 3.599, 24.66], [0.278, 0.714, 17.73], [10.28, 8.934, 18.763], [6.369, 6.451, 22.65], [2.868, 7.705, 24.231], [7.808, 5.043, 20.856], [2.868, 2.452, 24.227], [6.878, 6.499, 16.527], [9.869, 2.454, 24.228], [1.104, 5.189, 17.001], [1.265, 4.766, 19.212], [1.115, 8.852, 24.654], [1.119, 5.039, 23.134], [10.106, 7.183, 20.663], [5.729, 8.424, 16.466], [2.872, 1.205, 22.64], [10.206, 0.559, 20.135], [10.484, 7.306, 17.352], [4.615, 3.599, 24.655], [6.359, 6.788, 20.576], [2.985, 1.534, 20.105], [9.872, 3.924, 22.841], [8.112, 1.162, 24.597], [3.183, 4.421, 18.869], [1.125, 6.411, 24.604], [1.118, 10.291, 23.126], [1.075, 8.354, 21.224], [2.874, 6.455, 22.647], [2.868, 9.179, 22.845], [9.869, 6.451, 22.65], [8.121, 6.411, 24.605], [9.659, 6.147, 18.827], [6.17, 3.279, 20.798], [6.367, 1.201, 22.641], [4.62, 8.848, 24.653], [6.37, 7.703, 24.232], [6.642, 6.295, 18.602], [1.516, 6.881, 19.062], [9.869, 7.707, 24.229], [4.711, 7.888, 20.813], [5.672, 10.124, 18.104], [6.367, 2.454, 24.225], [8.121, 5.041, 23.132], [4.619, 6.408, 24.609], [5.109, 5.024, 21.031], [4.686, 2.045, 20.831], [1.69, 10.412, 15.099], [8.038, 4.979, 16.811], [9.937, 10.425, 18.775], [6.94, 2.074, 15.591], [1.778, 4.402, 15.853], [4.72, 9.136, 17.443], [7.802, 1.7, 11.774], [3.925, 8.183, 18.267], [0.84, 3.201, 15.498], [8.219, 2.508, 13.031], [7.551, 6.823, 14.635], [3.038, 7.09, 12.196], [3.1, 8.279, 14.723], [8.315, 7.962, 17.078], [10.377, 1.244, 15.632], [0.735, 5.323, 21.033], [2.022, 5.316, 14.636], [6.613, 0.59, 15.557], [5.847, 2.92, 16.151], [7.021, 2.544, 14.016], [1.568, 8.495, 16.704], [8.355, 3.939, 12.492], [10.127, 7.014, 15.424], [2.445, 9.236, 15.728], [3.136, 3.816, 16.202], [3.676, 9.914, 16.503], [8.164, 7.772, 20.766], [3.905, 6.295, 13.961]]}, "run_times": ["melt and quench of 2 cells with the learned potential PET-MAD, 64 runs (172 atoms): 2,131 to 17,304 s each on 4 vCPUs (AMD EPYC, Intel Xeon).", "r²SCAN relaxation, 128 runs (172 atoms): 285 to 2,963 s each on 16 vCPUs (AMD EPYC, Intel Xeon).", "HSE06 single point, 4 runs (172 atoms): 396 to 627 s each on 16 vCPUs (AMD EPYC)."]}